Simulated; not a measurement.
{"formula": "Li2In", "space_group": "Cmcm", "property": "surface energy and work function", "of": {"face": "(1 1 0)", "termination": "Li, with Li at 0.72 Å and In at 1.38 Å beneath it as cut"}, "method": {"name": "r²SCAN on a slab", "program": "dft", "known_error": "In our r²SCAN tests, work functions were 0.2 eV too low on average and up to 0.7 (37 faces of 16 crystals), and five elements' mean surface energies within 21% of measurement; compounds' are untested."}, "notes": ["The surface stress is rough: in our test on one face of a metal, it went from 0.8 to 1.9 N/m with the mesh and the thickness.", "The cut breaks 30.7 Li–In (2.92 to 3.34 Å) and 23.0 Li–Li (2.82 to 3.35 Å) bonds per nm², for the two new faces together.", "The slab is bare and stoichiometric. A learned potential (PET-OMat) chose its cut and starting positions, from which r²SCAN relaxed it. A reconstruction may have been missed, and no other thickness was tried."], "caution": "The crystal's structure or ground state is in some doubt; see the notes after the results.", "structure": {"cell": {"a": 4.736, "b": 9.968, "c": 4.724}, "sites": [["Li", "4c", 0, 0.0895, 0.25], ["Li", "4c", 0, 0.7422, 0.25], ["In", "4c", 0, 0.4132, 0.25]], "relaxed_in": "r²SCAN", "starting_structure": "a calculated one from the Materials Project", "slab": {"atoms": 24, "thickness_A": 17.1, "surface_cell": {"a": 4.72, "b": 5.52, "gamma": 90.0}}}, "values": {"surface_energy_J_per_m2": 0.59, "work_function_eV": 2.83, "tensile_surface_stress_averaged_over_directions_N_per_m": 0.2, "outer_atoms_move_out_from_slab_middle_A": {"Li": -0.22}}, "ground_state": {"method": "r²SCAN", "program": "dft", "energy_above_hull_meV_per_atom": 0, "magnetic_order": "none"}, "notes_on_the_results": {"notes": ["The remaining notes are on the crystal's structure and ground state.", "Learned potentials relaxed some other structures of this formula and put them higher, and DFT didn't calculate them, so one may still be lower."]}, "run_times": {"this_property": ["The learned potential PET-OMat, first guess at the structure, which DFT may not use (6 atoms): 7 s on 4 vCPUs (AMD EPYC).", "The learned potential PET-OMat, screening and relaxations of candidate slabs, 3 runs (at most 112 atoms): from 24 s (1 face) to 3.0 min (14 faces) on 16 vCPUs (Intel Xeon), summing to 3.9 min.", "r²SCAN relaxation in a fixed cell, 4 runs (cell with vacuum, 4 steps): from 11 s (18 atoms, 64 k-points) to 38 s (36 atoms, 32 k-points) on 16 vCPUs (AMD EPYC), summing to 94 s.", "r²SCAN single point, 8 runs: from 8 s (6 atoms, 2,016 k-points) to 39 s (36 atoms, 72 k-points, cell with vacuum) on 16 vCPUs, summing to 2.2 min.", "Together these used 2.1 vCPU-hours.", "These runs were for 4 cuts of its faces together."]}}